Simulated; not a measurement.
{"formula": "FrV2Cl8", "space_group": "C2/m", "property": "Bader charges", "method": {"name": "r²SCAN+U+rVV10 (U = 1 eV on V), with Bader's analysis of the density", "program": "our DFT code", "known_error": "In our tests on over 100 crystals, our DFT code's and VASP's mean charges of an element differed by 0.01 e in the median, and by about 0.3 e at most, in perchlorates, where our DFT code's match a calculation with all the electrons."}, "notes": ["A Bader charge is not an oxidation state: in a salt it's usually smaller, and in an alloy it also counts how the atoms share the space.", "Our own script averages the atoms' charges, and gives any maximum of the density on a bond between two like atoms of a non-metal or metalloid to those atoms.", "Electrons between the atoms, as in an electride, count as an atom's unless the density has a maximum there.", "The values leave out spin–orbit coupling.", "The remaining notes are on the crystal's structure and ground state.", "Nearly all the compounds of Fr from which the hull is built are copies of like elements' compounds, so a missing competing phase is likelier than usual.", "r²SCAN+U+rVV10 can choose the wrong magnetic order, or give one to a crystal that really has none."], "caution": "The crystal's structure or ground state is in some doubt; see the notes after the results.", "values": {"mean_charges_e": {"Fr": 0.92, "V": 1.8, "Cl": -0.57}, "mean_basin_volumes_Å3": {"Fr": 43.0, "V": 10.2, "Cl": 33.8}}, "structure": {"cell": {"a": 12.101, "b": 6.898, "c": 9.295, "beta": 116.06}, "sites": [["Fr", "2a", 0, 0, 0], ["V", "4i", 0.2289, 0, 0.6891], ["Cl", "4i", 0.1511, 0, 0.4278], ["Cl", "4i", 0.4292, 0, 0.7897], ["Cl", "8j", 0.1729, 0.2523, 0.7819]], "relaxed_in": "r²SCAN+U+rVV10 (U = 1 eV on V)", "starting_structure": "a guess, made by putting other elements into another crystal's structure, with its cell estimated from like compounds, by learned potentials and a fit to DFT's volumes"}, "ground_state": {"method": "r²SCAN+U+rVV10", "program": "our DFT code", "energy_above_hull_meV_per_atom": 87, "magnetic_order": "ferromagnetic"}, "notes_on_the_results": {"notes": ["The basins leave out 4% of the cell, where the density is under 0.001 electrons per bohr³.", "The remaining notes are on the crystal's structure and ground state.", "The crystal's relaxation moved far from the starting structure.", "The ground state's Fermi level lies about 0.1 eV below a gap of about 1.5 eV, with 1 hole between them for every 11 atoms.", "The crystal comes out as a metal with its U, which suits insulators: a U favours moments, and an order of charges or orbitals that would open a gap can be missed."]}, "run_times": {"this_property": ["Our DFT code, r²SCAN+U+rVV10 single point with Bader charges (11 atoms, 384 k-points, spin-polarised): 2.4 min on 16 vCPUs (Intel Xeon)."]}}